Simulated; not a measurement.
{"material": "amorphous B₀.₆Mg₀.₄O₁.₃ on 4H-SiC", "family": "amorphous insulators on GaN and silicon carbide", "design": {"channel": "4H-SiC", "host": "B", "guest": "Mg", "share": 0.4, "nitrogen": 0}, "what": "band alignment of amorphous B₀.₆Mg₀.₄O₁.₃ on 4H-SiC(0001)", "method": "The line-up is the mean of 10 stacks in r²SCAN, and the insulator's edges are the median of 6 vibrating cells in dielectric-dependent PBE0. All were quenched with the learned potential PET-MAD. The channel's edges are HSE06's, with spin–orbit coupling. The code is our DFT code, but for the channel's lattice and spin–orbit shift and the permittivity, which are VASP's. The interfaces are abrupt, with no interlayer. A stack has a gap if r²SCAN gives it over 0.3 eV at its one k-point. The others are averaged in, and the barriers are unsound if they are the majority. The optical permittivity is from r²SCAN in VASP.", "check_against_measurements": {"summary": "Barriers for holes were compared with 18 photoemission values from three groups, mostly of simple oxides on GaN. A change of insulator within one group's values was 0.63 eV off, against 1.03 eV for predicting no change, but among the metal oxides alone it was hardly better than predicting no change. Barriers for electrons failed the same check (1.6 eV off, no better than no change), and oxynitrides, the interface's own dipole and the other properties are unchecked.", "properties": {"barrier for holes": {"bar": "missed, with an error in a change of 0.63 eV, where 0.5 was allowed and predicting no change gives 1.03", "least_change_taken_as_resolved": "0.65 eV"}}, "failed": {"barrier for electrons": "an error in a change of 1.63 eV, against a bar of 0.50 and 1.60 for predicting no change"}}, "known_limit": "Against 12 measured cases on GaN and SiC, ten of this method's conduction edges were within about 0.8 eV, as often high as low. MgO's was about 3 eV too low, and that of an oxide of Al and Ti 1.5 eV too high. So a change in the barrier for electrons between insulators was no better than predicting none.", "caveats": ["By our own rule, a cell is partly crystallised if its cations' strongest Bragg peak is over half a perfect crystal's. Glassy ones have 0.15 to 0.4 of it, and some lie between.", "The hybrid's gaps of these glasses can miss those of real films by about 2 eV either way. Silica's is 9.9 eV against a measured 8.9 (Afanas'ev and Stesmans, 2000), and MgO's barriers on GaN are 2.3 eV for holes and 0.1 for electrons, against a measured 1.2 and 2.8 (Supardan and colleagues, 2019)."], "percent_of_stacks_with_a_gap": 100.0, "channel_gap_ev": 3.137, "values": {"electron_barrier_ev": 1.916, "hole_barrier_ev": 3.317, "insulator_gap_ev": 8.371, "density_g_cm3": 2.072, "optical_permittivity": 2.186}, "standard_errors_of_sampling": {"electron_barrier_ev": 0.136, "hole_barrier_ev": 0.141, "insulator_gap_ev": 0.105, "density_g_cm3": 0.04, "optical_permittivity": 0.023}, "partly_crystallised_but_counted_with_the_rest": {"stacks": "0 of 10", "cells_of_the_glass": "0 of 6"}, "definitions": "The barrier for holes is the channel's valence edge less the insulator's, and that for electrons is the insulator's conduction edge less the channel's. By our own rule, the glass's valence edge passes over one filled level for every 20 anions, which in oxides usually puts it 0.2 to 0.7 eV under the highest, and with nitrogen can put it further. Its conduction edge passes over up to as many empty levels that are spread over fewer than ten atoms.", "run_times": ["r²SCAN and HSE06 on the channel's crystal in our DFT code (8 atoms): 8 s on 16 vCPUs (Intel Xeon).", "melt, quench and vibrations of the glass with PET-MAD, 6 runs (131 atoms): 1,390 to 1,945 s each on 4 vCPUs (Intel Xeon).", "r²SCAN relaxation of the glass in our DFT code, 6 runs (131 atoms): 235 to 825 s each on 16 vCPUs (AMD EPYC).", "levels of the glass in our DFT code, once with HSE06 and twice with dielectric-dependent PBE0, 6 runs (131 atoms): 247 to 643 s each on 16 vCPUs (AMD EPYC, Intel Xeon).", "melt and quench of the insulator on the channel with PET-MAD, 10 runs (302 atoms): 1,370 to 2,985 s each on 16 vCPUs (AMD EPYC, Intel Xeon).", "r²SCAN relaxation of the stack in our DFT code, 10 runs (398 atoms): 210 to 527 s each on 16 vCPUs (AMD EPYC, Intel Xeon)."]}